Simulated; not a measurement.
{"formula": "C14H38N4NiO10", "space_group": "P-1", "property": "refractive index and optical absorption", "method": {"name": "r²SCAN+rVV10 by independent particles, moved to HSE06's gap, without excitons, local fields, phonons or spin–orbit coupling", "program": "dft", "known_error": "We have no test on magnets, and in our tests on 54 other crystals with direct gaps over 1.2 eV, it missed the refractive index measured below the gap by 3% on average."}, "notes": ["The onsets share the error of HSE06's gap. In our tests on 44 magnetic insulators of 3d metals, HSE06 missed the measured gap, mostly an edge of absorption, by 0.7 eV on average, and was usually too wide.", "Coordinates of k are in the reciprocal axes of the conventional cell.", "The remaining notes are on the crystal's structure and ground state.", "Without a U, the gap in r²SCAN+rVV10 of a compound with moments on an open d shell can be several times too narrow.", "r²SCAN+rVV10 can choose the wrong magnetic order, or give one to a crystal that really has none."], "caution": "Some of these results are doubtful; see the notes after them.", "values": {"refractive_index_at_long_wavelengths": 1.58, "electronic_permittivity": 2.51, "refractive_index_at_589_nm": 1.6, "refractive_index_at_589_nm_by_polarisation": {"perpendicular to the bc plane": 1.53, "nearly perpendicular to the ac plane": 1.61, "at 4° from c": 1.66}, "birefringence_at_long_wavelengths": 0.125, "birefringence_at_589_nm": 0.137, "abbe_number": 50, "onset_of_direct_absorption_at_1_per_μm_eV": 5.27, "onset_above_band_gap_eV": 2.47, "onset_of_direct_absorption_at_10_per_μm_eV": 5.9, "direct_absorption_at_589_nm_per_μm": 0, "efficiency_of_an_ideal_solar_cell_0.5_μm_thick_by_direct_absorption_percent": 0.4}, "structure": {"cell": {"a": 6.904, "b": 8.768, "c": 9.155, "alpha": 73.03, "beta": 79.16, "gamma": 83.8}, "sites": [["N", "2i", 0.0163, 0.0218, 0.2163], ["N", "2i", 0.0965, 0.7625, 0.0512], ["H", "2i", 0.0399, 0.0948, 0.544], ["H", "2i", 0.0665, 0.7866, 0.6792], ["H", "2i", 0.0317, 0.6395, 0.4442], ["H", "2i", 0.1011, 0.3239, 0.048], ["H", "2i", 0.0927, 0.5403, 0.2228], ["H", "2i", 0.1356, 0.3458, 0.7835], ["H", "2i", 0.1436, 0.5917, 0.9212], ["H", "2i", 0.161, 0.0332, 0.2209], ["H", "2i", 0.2076, 0.1272, 0.6529], ["H", "2i", 0.224, 0.7467, 0.3162], ["H", "2i", 0.2469, 0.7642, 0.0406], ["H", "2i", 0.2545, 0.8532, 0.7474], ["H", "2i", 0.3608, 0.1427, 0.9522], ["H", "2i", 0.4409, 0.9129, 0.3928], ["H", "2i", 0.4294, 0.0974, 0.3531], ["H", "2i", 0.4561, 0.3192, 0.0807], ["H", "2i", 0.4003, 0.0217, 0.851], ["H", "2i", 0.4591, 0.3763, 0.6577], ["H", "2i", 0.4848, 0.4001, 0.9028], ["Ni", "1a", 0, 0, 0], ["C", "2i", 0.0236, 0.6618, 0.2071], ["C", "2i", 0.0515, 0.1161, 0.6544], ["C", "2i", 0.0551, 0.7021, 0.9269], ["C", "2i", 0.0656, 0.7296, 0.3328], ["C", "2i", 0.0981, 0.8289, 0.7736], ["C", "2i", 0.4814, 0.376, 0.3596], ["C", "2i", 0.4907, 0.4918, 0.5756], ["O", "2i", 0.3013, 0.0581, 0.9274], ["O", "2i", 0.4165, 0.0087, 0.3098], ["O", "2i", 0.467, 0.2953, 0.9809], ["O", "2i", 0.4704, 0.2355, 0.4462], ["O", "2i", 0.4674, 0.4163, 0.2172]], "relaxed_in": "r²SCAN+rVV10", "starting_structure": "a measured one from the Crystallography Open Database"}, "ground_state": {"method": "r²SCAN+rVV10", "program": "dft", "energy_above_hull_meV_per_atom": 85, "magnetic_order": "ferromagnetic", "kind_of_order_is_decided_in_this_method": false}, "notes_on_the_results": {"notes": ["Every transition is moved up by 1.56 eV, which makes the least direct gap 2.83 eV, as in HSE06. The band gap in HSE06 is 2.81 eV, and without a phonon or the flip of a spin nothing is absorbed between the two.", "The transition across r²SCAN+rVV10's least direct gap, at the zone-boundary point k = (0, 0, 0.5), is forbidden or nearly so: its Kane energy 2|p|²/m is under 0.01 eV. No transition at that point up to 3.0 eV higher has a mean Kane energy of 1 eV.", "Direct absorption that is under 1 per μm, but can still matter in a thick piece, begins at the least direct gap of 2.83 eV.", "Some polarisation reaches 1 per μm at 2.86 eV, but from 2.87 to 5.26 eV none does, and only at 6.11 eV do they all. The first polarisation lies at 40° from b and the last nearly perpendicular to the bc plane, 59° apart. In between, the strongest absorption falls back to 0.00 per μm, at 3.08 eV.", "Up to 10 eV, the mean ε₂, smoothed by 0.1 eV, has peaks of 1.9 at 6.1 eV, 0.75 at 7.2 eV and 1.5 at 9.0 eV.", "Sunlight (AM1.5G) offers 3.1 mA/cm² above the band gap of 2.81 eV, of which a film 500 nm thick on a mirror, with no reflection at its front, absorbs 0.2. With only the radiative loss of a perfect absorber with that gap, a film's efficiency would be 0.4%. That is as uncertain as the absorption near the edge.", "The shift exceeds the gap that it corrects, so the strength of the absorption near the edge is uncertain. Where that absorption is strong, the index is uncertain too, even at long wavelengths. In a magnet one shift for all transitions is crude, and those within an ion's own shell, which colour many such crystals, are missing.", "A weaker band lies below the main absorption, and the onset at 1 per μm may be either's.", "The remaining notes are on the crystal's structure and ground state.", "The magnetic order is undecided, since the lowest states are too close to rank with confidence."]}, "run_times": {"this_property": ["HSE06 single point with band energies (67 atoms, 18 k-points, bands at 7 k-points, spin-polarised): 44 s on 32 vCPUs (AMD EPYC).", "r²SCAN+rVV10 single point with independent-particle optics (67 atoms, 96 k-points, 243 bands, k·p interpolation between the k-points, spin-polarised): 2.1 min on 16 vCPUs (AMD EPYC).", "r²SCAN+rVV10 single point with independent-particle optics (67 atoms, 96 k-points, 1 k-point for the optics, 83 empty bands, spin-polarised): 2.2 min on 16 vCPUs (AMD EPYC).", "Together these used 93 vCPU-minutes."]}}